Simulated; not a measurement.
{"formula": "LaCu9Ag2", "space_group": "R-3m", "property": "Bader charges", "method": {"name": "r²SCAN, with Bader's analysis of the density", "program": "our DFT code", "known_error": "In our tests on over 100 crystals, our DFT code's and VASP's mean charges of an element differed by 0.01 e in the median, and by about 0.3 e at most, in perchlorates, where our DFT code's match a calculation with all the electrons."}, "notes": ["Sites are numbered by element in the order of the structure's list, and are given only where an element's atoms differ by 0.05 e or more.", "A Bader charge is not an oxidation state: in a salt it's usually smaller, and in an alloy it also counts how the atoms share the space.", "Our own script averages the atoms' charges, and gives any maximum of the density on a bond between two like atoms of a non-metal or metalloid to those atoms.", "Electrons between the atoms, as in an electride, count as an atom's unless the density has a maximum there."], "structure": {"cell": {"a": 5.014, "c": 23.823}, "sites": [["La", "3a", 0, 0, 0], ["Cu", "3b", 0, 0, 0.5], ["Cu", "6c", 0, 0, 0.3334], ["Cu", "18h", 0.1651, 0.8349, 0.2475], ["Ag", "6c", 0, 0, 0.1464]], "relaxed_in": "r²SCAN", "starting_structure": "a calculated one from the Alexandria database"}, "values": {"mean_charges_e": {"La": 1.47, "Cu": -0.15, "Ag": -0.08}, "charges_of_unlike_sites_e": {"Cu1": -0.03, "Cu2": -0.28, "Cu3": -0.12}, "mean_basin_volumes_Å3": {"La": 19.7, "Cu": 13.0, "Ag": 17.9}}, "ground_state": {"method": "r²SCAN", "program": "our DFT code", "energy_above_hull_meV_per_atom": 30, "magnetic_order": "none"}, "run_times": {"this_property": ["Our DFT code, r²SCAN single point with Bader charges (12 atoms, 500 k-points): 42 s on 4 vCPUs (AMD EPYC)."]}}